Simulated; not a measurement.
{"formula": "Pd2Au2In", "space_group": "C2/m", "property": "relaxed structure and formation energy", "method": {"name": "r²SCAN", "program": "dft", "known_error": "On alloys and other crystals with few anions or none in our tests, it missed measured formation enthalpies by 0.05 eV per atom and volumes by 1.5% on average. Its competing phases and elements may have used any of our builds. Put on one zero, their energies agreed within 0.13 meV per atom in nine of ten, but about one magnetic run in fifty ended in another state."}, "notes": ["A learned potential took the relaxation's first steps, and DFT finished it. No distortion of lower symmetry was looked for, except any that an order of spins or orbitals brings, so the crystal may be unstable against one.", "The values with spin–orbit coupling rest on a further run, with no atom moved. All the others leave it out.", "The hull is built from a list of measured and predicted phases of these elements, in the same method. Most of those were relaxed by a learned potential and then loosely by DFT, which in a few left the potential's cell as it was.", "In our tests the cohesive energies of 22 transition metals missed by 0.4 eV per atom on average, and a compound carries its elements' errors in proportion.", "The states at the Fermi level are averaged over about 0.1 eV.", "A label such as Pd1 counts that element's sites, in the structure's order.", "The formation energy is relative to fcc Pd (ferromagnetic in r²SCAN, unlike the real metal; the moments lower that metal by about 10 meV per Pd atom), fcc Au and tetragonal In.", "Our list of phases has no other structure of this formula, so none was compared."], "structure": {"cell": {"a": 9.053, "b": 4.075, "c": 9.14, "beta": 89.91}, "sites": [["Pd", "4i", 0.049, 0, 0.3492], ["Pd", "4i", 0.1487, 0, 0.0516], ["Au", "4i", 0.3515, 0, 0.4518], ["Au", "4i", 0.4477, 0, 0.1471], ["In", "4i", 0.2539, 0, 0.7574]], "relaxed_in": "r²SCAN", "before_relaxation": {"source": "a calculated one from the Alexandria database", "space_group": "C2/m", "cell": {"a": 9.167, "b": 4.106, "c": 9.229, "beta": 90.1}, "sites": [["Pd", "4i", 0.0484, 0, 0.3489], ["Pd", "4i", 0.1488, 0, 0.0514], ["Au", "4i", 0.3515, 0, 0.4521], ["Au", "4i", 0.4476, 0, 0.147], ["In", "4i", 0.2543, 0, 0.7576]]}}, "values": {"formation_energy_eV_per_atom": -0.322, "energy_above_hull_meV_per_atom": 60, "cohesive_energy_eV_per_atom": 3.81, "band_gap_eV": 0.0, "states_at_fermi_level_per_eV_per_atom": 0.36, "unenhanced_sommerfeld_coefficient_mJ_per_K2_per_mol_of_atoms": 0.84, "density_g_per_cm3": 14.21, "volume_Å3_per_atom": 16.86, "magnetic_order": "none", "formation_energy_with_spin_orbit_eV_per_atom": -0.325, "band_gap_with_spin_orbit_eV": 0.0, "states_at_fermi_level_with_spin_orbit_per_eV_per_atom": 0.36, "dimensions_of_bonding": 3, "is_polar": false, "nearest_neighbours_Å": {"Au–Au": 2.83, "Pd–In": 2.83, "Au–In": 2.84, "Pd–Pd": 2.85}, "neighbours": {"Pd1": "2 Pd at 2.87 and 2.89 Å, 7 Au (2 at 2.87, 2 at 2.88 and 3 at 2.90 Å) and 3 In (2 at 2.88 and 1 at 2.91 Å) [cuboctahedron]", "Pd2": "3 In (2 at 2.83 and 1 at 2.85 Å), 5 Au (1 at 2.85 and 4 at 2.87 Å) and 4 Pd (1 at 2.85, 1 at 2.87 and 2 at 2.90 Å) [cuboctahedron]", "Au1": "4 Au (1 at 2.83, 2 at 2.88 and 1 at 2.92 Å), 5 Pd (2 at 2.87, 2 at 2.88 and 1 at 2.90 Å) and 3 In (1 at 2.93 and 2 at 2.95 Å) [cuboctahedron]", "Au2": "3 In (1 at 2.84 and 2 at 2.87 Å), 7 Pd (1 at 2.85, 4 at 2.87 and 2 at 2.90 Å) and 2 Au at 2.85 and 2.92 Å [cuboctahedron]", "In": "6 Pd at 2.83 to 2.91 Å and 6 Au at 2.84 to 2.95 Å [cuboctahedron]"}, "lowest_mixture_of_other_formulas": [{"formula": "Pd2AuIn", "space_group": "P4/mmm", "share_of_atoms": 0.8, "formation_energy_eV_per_atom": -0.478, "structure_is_from": "OQMD"}, {"formula": "Au", "share_of_atoms": 0.2}], "energy_above_that_mixture_meV_per_atom": 60}, "notes_on_the_results": {"notes": ["No lower state came from starting with parallel spins."]}, "run_times": {"relaxation_and_ground_state": ["The learned potential PET-MAD, first guess at the structure, which DFT may not use (10 atoms): 19 s on 4 vCPUs (AMD EPYC).", "r²SCAN single point, 2 runs (10 atoms): 27 s (192 k-points, light settings) and 33 s (72 k-points, spin-polarised) on 4 vCPUs (Intel Xeon).", "r²SCAN single point, 3 runs (10 atoms): from 6 s (192 k-points, spin-polarised, light settings) to 11 s (576 k-points) on 16 vCPUs, summing to 26 s.", "r²SCAN relaxation (10 atoms, 240 k-points, 5 steps): 9 s on 16 vCPUs (AMD EPYC).", "r²SCAN single point with band energies (10 atoms, 300 k-points, bands at 368 k-points): 15 s on 16 vCPUs (Intel Xeon).", "r²SCAN single point with density of states (10 atoms, 144 k-points, 1,152-point k-mesh for the density of states): 16 s on 16 vCPUs (Intel Xeon).", "r²SCAN+SOC single point with density of states (10 atoms, 144 k-points, 1,152-point k-mesh for the density of states): 48 s on 16 vCPUs (Intel Xeon).", "Together these used 36 vCPU-minutes."]}}